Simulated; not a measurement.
{"formula": "Ti3PtN", "space_group": "Imma", "property": "plasma frequency and Fermi velocity", "method": {"name": "r²SCAN", "program": "The DFT code and BoltzTraP2 26.3.1", "known_error": "In our tests on 28 metals, its plasma frequencies missed the measured ones by 13% in the median and were mostly too high, most of all in the magnets Fe and FeSn, at 1.7 and 2.6 times the measured."}, "notes": ["BoltzTraP2 interpolated the bands from 621 irreducible k-points. The sums over the Fermi surface are at 300 K, without spin–orbit coupling. The plasma frequency is Drude's, unscreened. All electrons are taken to have one mean free path λ, which isn't calculated. Correlations that make electrons heavier are left out."], "values": {"plasma_frequency_eV": 2.32, "rms_fermi_velocity_1e5_m_per_s": 2.35, "resistivity_times_mean_free_path_1e-16_ohm_m2": 24.6, "lowest_plasma_frequency_eV": 1.96, "highest_plasma_frequency_eV": 2.65, "resistivity_times_mean_free_path_along_best_axis_1e-16_ohm_m2": 19.7, "resistivity_times_mean_free_path_along_worst_axis_1e-16_ohm_m2": 31.4}, "structure": {"cell": {"a": 5.777, "b": 8.132, "c": 5.802}, "sites": [["Ti", "4e", 0, 0.25, 0.0586], ["Ti", "8g", 0.25, 0.5319, 0.25], ["Pt", "4e", 0, 0.25, 0.5029], ["N", "4a", 0, 0, 0]], "relaxed_in": "r²SCAN", "starting_structure": "a calculated one from the Open Quantum Materials Database"}, "ground_state": {"method": "r²SCAN", "program": "dft", "energy_above_hull_meV_per_atom": 0, "magnetic_order": "none"}, "notes_on_the_results": {"notes": ["The plasma frequency is 2.65 eV along c, 2.29 along a and 1.96 along b, with a root mean square of 2.32. On their own k-mesh, these sums have 0.51 states per eV and atom at the Fermi level.", "The resistivity times λ is 19.7 × 10⁻¹⁶ Ω m² along c, 25.6 along a and 31.4 along b, with a harmonic mean of 24.6."]}, "run_times": {"this_property": ["r²SCAN single point with band energies (10 atoms, 7×7×7 k-mesh, bands at 95 k-points): 27 s on 4 vCPUs (Intel Xeon).", "r²SCAN single point with band energies, 4 runs (10 atoms, 7×7×7 k-mesh): from 19 s to 23 s (both of those: bands at 320 k-points) on 16 vCPUs (Intel Xeon), summing to 83 s.", "BoltzTraP2, band interpolation and Boltzmann transport, 3 runs (10 atoms, 7 bands): from 3 s (95 irreducible k-points) to 5 s (621 irreducible k-points) on 4 vCPUs (AMD EPYC), summing to 12 s.", "Together these used 25 vCPU-minutes."]}}